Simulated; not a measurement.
{"formula": "Sc5SbTe5", "space_group": "C2/m", "property": "band gap", "method": {"name": "HSE06, without phonons or spin–orbit coupling, but for the values that name the coupling", "program": "dft", "known_error": "In our tests HSE06 closed several narrow gaps, of up to 0.3 eV, and an optical one of 0.75 eV. A zero can also be false where the real crystal has a lower symmetry."}, "notes": ["The calculation keeps the crystal's symmetry, so it could miss a gap that needs orbitals or charges to order, or atoms to pair."], "structure": {"cell": {"a": 13.011, "b": 5.853, "c": 8.223, "beta": 108.33}, "sites": [["Sc", "2a", 0, 0, 0], ["Sc", "4i", 0.3366, 0, 0.1689], ["Sc", "4i", 0.3376, 0, 0.6685], ["Sb", "2b", 0, 0.5, 0], ["Te", "2d", 0, 0.5, 0.5], ["Te", "4i", 0.1654, 0, 0.3364], ["Te", "4i", 0.1667, 0, 0.8306]], "relaxed_in": "r²SCAN+rVV10", "starting_structure": "a calculated one from the Alexandria database"}, "values": {"band_gap_eV": 0.0, "band_gap_with_spin_orbit_eV": 0.0}, "ground_state": {"method": "r²SCAN+rVV10", "program": "dft", "energy_above_hull_meV_per_atom": 25, "band_gap_eV": 0.0, "band_gap_with_spin_orbit_eV": 0.0, "magnetic_order": "none"}, "notes_on_the_results": {"notes": ["When HSE06 is made self-consistent with spin–orbit coupling, there is still no gap."]}, "run_times": {"this_property": ["HSE06 single point with band energies (11 atoms, 50 k-points, bands at 6 k-points): 4.2 min on 16 vCPUs (AMD EPYC).", "r²SCAN+SOC single point with band energies (11 atoms, 108 k-points, with a search for the band edges over many further k-points): 42 s on 16 vCPUs (AMD EPYC).", "HSE06+SOC single point with band energies (11 atoms, 50 k-points, bands at 4 k-points): 17 min on 32 vCPUs (AMD EPYC).", "r²SCAN single point (11 atoms, 36 k-points): 6 s on 4 vCPUs (AMD EPYC).", "r²SCAN single point (11 atoms, 288 k-points): 17 s on 16 vCPUs (AMD EPYC).", "r²SCAN single point with band energies (11 atoms, 180 k-points, bands at 252 k-points): 23 s on 16 vCPUs (AMD EPYC).", "Together these used 10 vCPU-hours."]}}